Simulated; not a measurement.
{"series": "Adatoms at a close-packed step of Ta(110)", "what_changes": "the adatom", "about": "These values are gathered from the members' own records, and the series may have further members that aren't given here. A pair of members is compared in the methods that have both. The methods disagree on it if two put it in opposite orders, each by more than any stated margin, and it's otherwise too close to tell if one is within that margin. Signs are counted likewise. A percentage is null where the mean size is within the margin. Agreement between methods doesn't show that they're right.", "quantities": [{"quantity": "barrier for hopping along the step's foot, in eV", "methods_and_checks": ["Plane-wave PAW in the DFT code. Sites and paths were searched on a learned potential that was corrected to each member's first method, and were converged in every semilocal one, while any hybrid's values are single points. The steps lie only four to six rows apart, and wider terraces weren't tried. That, the slab's thinness and its k-mesh can each move a small value by a large part of itself. A barrier for hopping is the highest saddle on the lowest route that was found from the adatom's lowest site to a copy of it, less that site's energy. Against 5 measured barriers along steps, r²SCAN+rVV10's median error is 35% (0.27 eV), and against 10 measured Ehrlich–Schwoebel barriers it is 0.15 eV (120% of their mean size), with 0.68 eV the worst. PBEsol's are 39% and 136%, and RPBE's 30% and 98%. Always guessing the median measured value would err by 18% and 0.05 eV (44%), so both miss our marks. It was noticed afterwards that one measured descent probably counts from a trap at the step's brink. Counted so, r²SCAN+rVV10's median error falls to 0.10 eV (85%), which still misses. Real steps have kinks, at which descent can be easier."], "members": [{"member": "Mg", "note": "Its own record lists a doubt.", "PBEsol": 0.146, "r²SCAN+rVV10": 0.15, "RPBE": 0.137}, {"member": "Al", "note": "Its own record lists a doubt.", "PBEsol": 0.383, "r²SCAN+rVV10": 0.397, "RPBE": 0.355}, {"member": "Ti", "note": "Its own record lists a doubt.", "PBEsol": 0.341, "r²SCAN+rVV10": 0.303, "RPBE": 0.327}, {"member": "Cr", "note": "Its own record lists a doubt.", "PBEsol": 0.406, "r²SCAN+rVV10": 0.287, "RPBE": 0.323}, {"member": "Mn", "note": "Its own record lists a doubt.", "PBEsol": 0.441, "r²SCAN+rVV10": 0.295, "RPBE": 0.339}, {"member": "Fe", "note": "Its own record lists a doubt.", "PBEsol": 0.496, "RPBE": 0.439}, {"member": "Co", "note": "Its own record lists a doubt.", "PBEsol": 0.54, "r²SCAN+rVV10": 0.456, "RPBE": 0.477}, {"member": "Ni", "note": "Its own record lists a doubt.", "PBEsol": 0.512, "r²SCAN+rVV10": 0.512, "RPBE": 0.457}, {"member": "Cu", "note": "Its own record lists a doubt.", "PBEsol": 0.373, "r²SCAN+rVV10": 0.387, "RPBE": 0.312}, {"member": "Zn", "note": "Its own record lists a doubt.", "PBEsol": 0.258, "r²SCAN+rVV10": 0.272, "RPBE": 0.198}, {"member": "Zr", "note": "Its own record lists a doubt.", "PBEsol": 0.31, "r²SCAN+rVV10": 0.318, "RPBE": 0.316}, {"member": "Nb", "note": "Its own record lists a doubt.", "PBEsol": 0.474, "r²SCAN+rVV10": 0.457, "RPBE": 0.463}, {"member": "Mo", "note": "Its own record lists a doubt.", "PBEsol": 0.534, "r²SCAN+rVV10": 0.524, "RPBE": 0.517}, {"member": "Ru", "note": "Its own record lists a doubt.", "PBEsol": 0.568, "r²SCAN+rVV10": 0.545, "RPBE": 0.526}, {"member": "Rh", "note": "Its own record lists a doubt.", "PBEsol": 0.574, "r²SCAN+rVV10": 0.555, "RPBE": 0.518}, {"member": "Pd", "note": "Its own record lists a doubt.", "PBEsol": 0.512, "r²SCAN+rVV10": 0.514, "RPBE": 0.447}, {"member": "Ag", "note": "Its own record lists a doubt.", "PBEsol": 0.303, "r²SCAN+rVV10": 0.313, "RPBE": 0.235}, {"member": "In", "note": "Its own record lists a doubt.", "PBEsol": 0.244, "r²SCAN+rVV10": 0.256, "RPBE": 0.18}, {"member": "Sn", "note": "Its own record lists a doubt.", "PBEsol": 0.389, "r²SCAN+rVV10": 0.406, "RPBE": 0.33}, {"member": "Sb", "note": "Its own record lists a doubt.", "PBEsol": 0.616, "r²SCAN+rVV10": 0.65, "RPBE": 0.568}, {"member": "Hf", "note": "Its own record lists a doubt.", "PBEsol": 0.37, "r²SCAN+rVV10": 0.373, "RPBE": 0.367}, {"member": "W", "note": "Its own record lists a doubt.", "PBEsol": 0.682, "r²SCAN+rVV10": 0.694, "RPBE": 0.663}, {"member": "Ir", "note": "Its own record lists a doubt.", "PBEsol": 0.704, "r²SCAN+rVV10": 0.693, "RPBE": 0.643}, {"member": "Pt", "note": "Its own record lists a doubt.", "PBEsol": 0.638, "r²SCAN+rVV10": 0.632, "RPBE": 0.563}, {"member": "Au", "note": "Its own record lists a doubt.", "PBEsol": 0.437, "r²SCAN+rVV10": 0.462, "RPBE": 0.348}, {"member": "Bi", "note": "Its own record lists a doubt.", "PBEsol": 0.5, "r²SCAN+rVV10": 0.532, "RPBE": 0.458}], "agreement": {"margin": 0.02, "all methods": {"on_each_member's_sign": {"agree": 26, "disagree": 0}, "on_each_pair's_order": {"agree": 265, "disagree": 15, "too_close_to_tell": 45}}, "RPBE against PBEsol": {"on_each_member's_sign": {"agree": 26, "disagree": 0}, "on_each_pair's_order": {"agree": 278, "disagree": 4, "too_close_to_tell": 43}, "mean_difference": -0.0479, "mean_absolute_difference_as_percent_of_the_mean_size": 10.7, "mean_absolute_difference_in_changes_between_members_as_percent_of_their_mean_size": 19.9}, "r²SCAN+rVV10 against PBEsol": {"on_each_member's_sign": {"agree": 25, "disagree": 0}, "on_each_pair's_order": {"agree": 256, "disagree": 13, "too_close_to_tell": 31}, "mean_difference": -0.0109, "mean_absolute_difference_as_percent_of_the_mean_size": 6.0, "mean_absolute_difference_in_changes_between_members_as_percent_of_their_mean_size": 25.8}}}, {"quantity": "Ehrlich–Schwoebel barrier, by a hop, in eV", "methods_and_checks": ["Plane-wave PAW in the DFT code. Sites and paths were searched on a learned potential that was corrected to each member's first method, and were converged in every semilocal one, while any hybrid's values are single points. The steps lie only four to six rows apart, and wider terraces weren't tried. That, the slab's thinness and its k-mesh can each move a small value by a large part of itself. An Ehrlich–Schwoebel barrier is the descent's saddle less that of the terrace's hop. Against 5 measured barriers along steps, r²SCAN+rVV10's median error is 35% (0.27 eV), and against 10 measured Ehrlich–Schwoebel barriers it is 0.15 eV (120% of their mean size), with 0.68 eV the worst. PBEsol's are 39% and 136%, and RPBE's 30% and 98%. Always guessing the median measured value would err by 18% and 0.05 eV (44%), so both miss our marks. It was noticed afterwards that one measured descent probably counts from a trap at the step's brink. Counted so, r²SCAN+rVV10's median error falls to 0.10 eV (85%), which still misses. Real steps have kinks, at which descent can be easier."], "members": [{"member": "Mg", "note": "Its own record lists a doubt.", "PBEsol": 0.503, "r²SCAN+rVV10": 0.585, "RPBE": 0.437}, {"member": "Al", "note": "Its own record lists a doubt.", "PBEsol": 0.526, "r²SCAN+rVV10": 0.575, "RPBE": 0.451}, {"member": "Ti", "note": "Its own record lists a doubt.", "PBEsol": 1.149, "r²SCAN+rVV10": 1.189, "RPBE": 1.058}, {"member": "Cr", "note": "Its own record lists a doubt.", "PBEsol": 0.799, "r²SCAN+rVV10": 0.774}, {"member": "Mn", "note": "Its own record lists a doubt.", "PBEsol": 0.716, "r²SCAN+rVV10": 0.645, "RPBE": 0.561}, {"member": "Fe", "note": "Its own record lists a doubt.", "PBEsol": 0.893, "RPBE": 0.743}, {"member": "Co", "note": "Its own record lists a doubt.", "PBEsol": 0.908, "r²SCAN+rVV10": 0.823, "RPBE": 0.733}, {"member": "Ni", "note": "Its own record lists a doubt.", "PBEsol": 0.763, "r²SCAN+rVV10": 0.815, "RPBE": 0.641}, {"member": "Cu", "note": "Its own record lists a doubt.", "PBEsol": 0.456, "r²SCAN+rVV10": 0.509, "RPBE": 0.339}, {"member": "Zn", "note": "Its own record lists a doubt.", "PBEsol": 0.295, "r²SCAN+rVV10": 0.351, "RPBE": 0.196}, {"member": "Zr", "note": "Its own record lists a doubt.", "PBEsol": 1.32, "r²SCAN+rVV10": 1.344, "RPBE": 1.212}, {"member": "Nb", "note": "Its own record lists a doubt.", "PBEsol": 1.41, "r²SCAN+rVV10": 1.379, "RPBE": 1.265}, {"member": "Mo", "note": "Its own record lists a doubt.", "PBEsol": 1.355, "r²SCAN+rVV10": 1.408, "RPBE": 1.268}, {"member": "Ru", "note": "Its own record lists a doubt.", "PBEsol": 1.165, "r²SCAN+rVV10": 1.2, "RPBE": 1.045}, {"member": "Rh", "note": "Its own record lists a doubt.", "PBEsol": 0.993, "r²SCAN+rVV10": 1.015, "RPBE": 0.861}, {"member": "Pd", "note": "Its own record lists a doubt.", "PBEsol": 0.735, "r²SCAN+rVV10": 0.771, "RPBE": 0.598}, {"member": "Ag", "note": "Its own record lists a doubt.", "PBEsol": 0.399, "r²SCAN+rVV10": 0.441, "RPBE": 0.284}, {"member": "In", "note": "Its own record lists a doubt.", "PBEsol": 0.394, "r²SCAN+rVV10": 0.423, "RPBE": 0.341}, {"member": "Sn", "note": "Its own record lists a doubt.", "PBEsol": 0.588, "r²SCAN+rVV10": 0.586, "RPBE": 0.488}, {"member": "Sb", "note": "Its own record lists a doubt.", "PBEsol": 0.652, "r²SCAN+rVV10": 0.644, "RPBE": 0.518}, {"member": "Hf", "note": "Its own record lists a doubt.", "PBEsol": 1.279, "r²SCAN+rVV10": 1.327, "RPBE": 1.153}, {"member": "W", "note": "Its own record lists a doubt.", "PBEsol": 1.604, "r²SCAN+rVV10": 1.566, "RPBE": 1.502}, {"member": "Ir", "note": "Its own record lists a doubt.", "PBEsol": 1.081, "r²SCAN+rVV10": 1.123, "RPBE": 0.913}, {"member": "Pt", "note": "Its own record lists a doubt.", "PBEsol": 0.625, "r²SCAN+rVV10": 0.642, "RPBE": 0.456}, {"member": "Au", "note": "Its own record lists a doubt.", "PBEsol": 0.209, "r²SCAN+rVV10": 0.213, "RPBE": 0.094}, {"member": "Bi", "note": "Its own record lists a doubt.", "PBEsol": 0.651, "r²SCAN+rVV10": 0.633, "RPBE": 0.516}], "agreement": {"margin": 0.02, "all methods": {"on_each_member's_sign": {"agree": 26, "disagree": 0}, "on_each_pair's_order": {"agree": 302, "disagree": 3, "too_close_to_tell": 19}}, "r²SCAN+rVV10 against PBEsol": {"on_each_member's_sign": {"agree": 25, "disagree": 0}, "on_each_pair's_order": {"agree": 283, "disagree": 2, "too_close_to_tell": 15}, "mean_difference": 0.0162, "mean_absolute_difference_as_percent_of_the_mean_size": 4.7, "mean_absolute_difference_in_changes_between_members_as_percent_of_their_mean_size": 10.4}, "RPBE against PBEsol": {"on_each_member's_sign": {"agree": 25, "disagree": 0}, "on_each_pair's_order": {"agree": 289, "disagree": 1, "too_close_to_tell": 10}, "mean_difference": -0.12, "mean_absolute_difference_as_percent_of_the_mean_size": 14.5, "mean_absolute_difference_in_changes_between_members_as_percent_of_their_mean_size": 8.2}}}, {"quantity": "energy at the step's foot, from the terrace, in eV", "methods_and_checks": ["Plane-wave PAW in the DFT code. Sites and paths were searched on a learned potential that was corrected to each member's first method, and were converged in every semilocal one, while any hybrid's values are single points. The steps lie only four to six rows apart, and wider terraces weren't tried. That, the slab's thinness and its k-mesh can each move a small value by a large part of itself. It is negative where the step's foot binds the adatom more strongly than the terrace does. It wasn't checked against measurements."], "members": [{"member": "Mg", "note": "Its own record lists a doubt.", "PBEsol": -0.465, "r²SCAN+rVV10": -0.459, "RPBE": -0.396}, {"member": "Al", "note": "Its own record lists a doubt.", "PBEsol": -0.891, "r²SCAN+rVV10": -0.908, "RPBE": -0.783}, {"member": "Ti", "note": "Its own record lists a doubt.", "PBEsol": -1.07, "r²SCAN+rVV10": -0.898, "RPBE": -0.899}, {"member": "Cr", "note": "Its own record lists a doubt.", "PBEsol": -0.766, "r²SCAN+rVV10": -0.598, "RPBE": -0.554}, {"member": "Mn", "note": "Its own record lists a doubt.", "PBEsol": -0.743, "r²SCAN+rVV10": -0.596, "RPBE": -0.531}, {"member": "Fe", "note": "Its own record lists a doubt.", "PBEsol": -0.737, "RPBE": -0.572}, {"member": "Co", "note": "Its own record lists a doubt.", "PBEsol": -0.658, "r²SCAN+rVV10": -0.546, "RPBE": -0.497}, {"member": "Ni", "note": "Its own record lists a doubt.", "PBEsol": -0.524, "r²SCAN+rVV10": -0.526, "RPBE": -0.384}, {"member": "Cu", "note": "Its own record lists a doubt.", "PBEsol": -0.402, "r²SCAN+rVV10": -0.416, "RPBE": -0.264}, {"member": "Zn", "note": "Its own record lists a doubt.", "PBEsol": -0.482, "r²SCAN+rVV10": -0.5, "RPBE": -0.338}, {"member": "Zr", "note": "Its own record lists a doubt.", "PBEsol": -1.261, "r²SCAN+rVV10": -1.236, "RPBE": -1.113}, {"member": "Nb", "note": "Its own record lists a doubt.", "PBEsol": -1.373, "r²SCAN+rVV10": -1.246, "RPBE": -1.177}, {"member": "Mo", "note": "Its own record lists a doubt.", "PBEsol": -1.244, "r²SCAN+rVV10": -1.224, "RPBE": -1.054}, {"member": "Ru", "note": "Its own record lists a doubt.", "PBEsol": -0.828, "r²SCAN+rVV10": -0.788, "RPBE": -0.624}, {"member": "Rh", "note": "Its own record lists a doubt.", "PBEsol": -0.64, "r²SCAN+rVV10": -0.613, "RPBE": -0.453}, {"member": "Pd", "note": "Its own record lists a doubt.", "PBEsol": -0.443, "r²SCAN+rVV10": -0.433, "RPBE": -0.278}, {"member": "Ag", "note": "Its own record lists a doubt.", "PBEsol": -0.287, "r²SCAN+rVV10": -0.279, "RPBE": -0.129}, {"member": "In", "note": "Its own record lists a doubt.", "PBEsol": -0.77, "r²SCAN+rVV10": -0.815, "RPBE": -0.585}, {"member": "Sn", "note": "Its own record lists a doubt.", "PBEsol": -0.974, "r²SCAN+rVV10": -1.053, "RPBE": -0.801}, {"member": "Sb", "note": "Its own record lists a doubt.", "PBEsol": -0.78, "r²SCAN+rVV10": -0.834, "RPBE": -0.614}, {"member": "Hf", "note": "Its own record lists a doubt.", "PBEsol": -1.232, "r²SCAN+rVV10": -1.254, "RPBE": -1.081}, {"member": "W", "note": "Its own record lists a doubt.", "PBEsol": -1.303, "r²SCAN+rVV10": -1.315, "RPBE": -1.105}, {"member": "Ir", "note": "Its own record lists a doubt.", "PBEsol": -0.707, "r²SCAN+rVV10": -0.682, "RPBE": -0.487}, {"member": "Pt", "note": "Its own record lists a doubt.", "PBEsol": -0.51, "r²SCAN+rVV10": -0.498, "RPBE": -0.309}, {"member": "Au", "note": "Its own record lists a doubt.", "PBEsol": -0.33, "r²SCAN+rVV10": -0.322, "RPBE": -0.137}, {"member": "Bi", "note": "Its own record lists a doubt.", "PBEsol": -0.714, "r²SCAN+rVV10": -0.76, "RPBE": -0.554}], "agreement": {"margin": 0.02, "all methods": {"on_each_member's_sign": {"agree": 26, "disagree": 0}, "on_each_pair's_order": {"agree": 288, "disagree": 12, "too_close_to_tell": 25}}, "RPBE against PBEsol": {"on_each_member's_sign": {"agree": 26, "disagree": 0}, "on_each_pair's_order": {"agree": 301, "disagree": 3, "too_close_to_tell": 21}, "mean_difference": 0.17, "mean_absolute_difference_as_percent_of_the_mean_size": 21.9, "mean_absolute_difference_in_changes_between_members_as_percent_of_their_mean_size": 10.4}, "r²SCAN+rVV10 against PBEsol": {"on_each_member's_sign": {"agree": 25, "disagree": 0}, "on_each_pair's_order": {"agree": 273, "disagree": 8, "too_close_to_tell": 19}, "mean_difference": 0.0239, "mean_absolute_difference_as_percent_of_the_mean_size": 6.3, "mean_absolute_difference_in_changes_between_members_as_percent_of_their_mean_size": 19.9}}}, {"quantity": "adsorption energy at the step's foot, in eV", "methods_and_checks": ["Plane-wave PAW in the DFT code. Sites and paths were searched on a learned potential that was corrected to each member's first method, and were converged in every semilocal one, while any hybrid's values are single points. The steps lie only four to six rows apart, and wider terraces weren't tried. That, the slab's thinness and its k-mesh can each move a small value by a large part of itself. An adsorption energy is from the clean slab and the free atom, and is negative where the atom binds. Against 26 measured adsorption energies of metal atoms, nearly all on metals, r²SCAN+rVV10's median error is 26% (0.53 eV; always guessing the measured median gives 15%), and it binds too strongly in 21. That misses our mark of 10%."], "members": [{"member": "Mg", "note": "Its own record lists a doubt.", "PBEsol": -2.558, "r²SCAN+rVV10": -2.727, "RPBE": -2.032}, {"member": "Al", "note": "Its own record lists a doubt.", "PBEsol": -4.72, "r²SCAN+rVV10": -4.792, "RPBE": -4.016}, {"member": "Ti", "note": "Its own record lists a doubt.", "PBEsol": -6.175, "r²SCAN+rVV10": -5.341, "RPBE": -5.146}, {"member": "Cr", "note": "Its own record lists a doubt.", "PBEsol": -4.146, "r²SCAN+rVV10": -3.742, "RPBE": -3.309}, {"member": "Mn", "note": "Its own record lists a doubt.", "PBEsol": -4.414, "r²SCAN+rVV10": -3.921, "RPBE": -3.422}, {"member": "Fe", "note": "Its own record lists a doubt.", "PBEsol": -5.659, "RPBE": -4.419}, {"member": "Co", "note": "Its own record lists a doubt.", "PBEsol": -6.113, "r²SCAN+rVV10": -5.106, "RPBE": -4.753}, {"member": "Ni", "note": "Its own record lists a doubt.", "PBEsol": -6.043, "r²SCAN+rVV10": -5.418, "RPBE": -4.872}, {"member": "Cu", "note": "Its own record lists a doubt.", "PBEsol": -4.388, "r²SCAN+rVV10": -4.48, "RPBE": -3.505}, {"member": "Zn", "note": "Its own record lists a doubt.", "PBEsol": -2.258, "r²SCAN+rVV10": -2.422, "RPBE": -1.477}, {"member": "Zr", "note": "Its own record lists a doubt.", "PBEsol": -7.379, "r²SCAN+rVV10": -6.664, "RPBE": -6.222}, {"member": "Nb", "note": "Its own record lists a doubt.", "PBEsol": -7.6, "r²SCAN+rVV10": -6.819, "RPBE": -6.387}, {"member": "Mo", "note": "Its own record lists a doubt.", "PBEsol": -6.799, "r²SCAN+rVV10": -5.798, "RPBE": -5.506}, {"member": "Ru", "note": "Its own record lists a doubt.", "PBEsol": -8.356, "r²SCAN+rVV10": -7.487, "RPBE": -6.842}, {"member": "Rh", "note": "Its own record lists a doubt.", "PBEsol": -7.932, "r²SCAN+rVV10": -7.239, "RPBE": -6.496}, {"member": "Pd", "note": "Its own record lists a doubt.", "PBEsol": -5.779, "r²SCAN+rVV10": -5.844, "RPBE": -4.612}, {"member": "Ag", "note": "Its own record lists a doubt.", "PBEsol": -3.629, "r²SCAN+rVV10": -3.703, "RPBE": -2.699}, {"member": "In", "note": "Its own record lists a doubt.", "PBEsol": -3.85, "r²SCAN+rVV10": -3.942, "RPBE": -2.973}, {"member": "Sn", "note": "Its own record lists a doubt.", "PBEsol": -5.324, "r²SCAN+rVV10": -5.372, "RPBE": -4.386}, {"member": "Sb", "note": "Its own record lists a doubt.", "PBEsol": -5.595, "r²SCAN+rVV10": -5.565, "RPBE": -4.628}, {"member": "Hf", "note": "Its own record lists a doubt.", "PBEsol": -7.384, "r²SCAN+rVV10": -7.054, "RPBE": -6.194}, {"member": "W", "note": "Its own record lists a doubt.", "PBEsol": -8.283, "r²SCAN+rVV10": -7.547, "RPBE": -6.955}, {"member": "Ir", "note": "Its own record lists a doubt.", "PBEsol": -9.522, "r²SCAN+rVV10": -8.968, "RPBE": -7.973}, {"member": "Pt", "note": "Its own record lists a doubt.", "PBEsol": -8.124, "r²SCAN+rVV10": -8.016, "RPBE": -6.788}, {"member": "Au", "note": "Its own record lists a doubt.", "PBEsol": -4.909, "r²SCAN+rVV10": -5.059, "RPBE": -3.804}, {"member": "Bi", "note": "Its own record lists a doubt.", "PBEsol": -5.13, "r²SCAN+rVV10": -4.998, "RPBE": -4.174}], "agreement": {"margin": 0.02, "all methods": {"on_each_member's_sign": {"agree": 26, "disagree": 0}, "on_each_pair's_order": {"agree": 302, "disagree": 22, "too_close_to_tell": 1}}, "RPBE against PBEsol": {"on_each_member's_sign": {"agree": 26, "disagree": 0}, "on_each_pair's_order": {"agree": 318, "disagree": 5, "too_close_to_tell": 2}, "mean_difference": 1.1, "mean_absolute_difference_as_percent_of_the_mean_size": 18.7, "mean_absolute_difference_in_changes_between_members_as_percent_of_their_mean_size": 13.6}, "r²SCAN+rVV10 against PBEsol": {"on_each_member's_sign": {"agree": 25, "disagree": 0}, "on_each_pair's_order": {"agree": 280, "disagree": 19, "too_close_to_tell": 1}, "mean_difference": 0.335, "mean_absolute_difference_as_percent_of_the_mean_size": 7.0, "mean_absolute_difference_in_changes_between_members_as_percent_of_their_mean_size": 21.6}}}, {"quantity": "Ehrlich–Schwoebel barrier, by exchange, in eV", "methods_and_checks": ["Plane-wave PAW in the DFT code. Sites and paths were searched on a learned potential that was corrected to each member's first method, and were converged in every semilocal one, while any hybrid's values are single points. The steps lie only four to six rows apart, and wider terraces weren't tried. That, the slab's thinness and its k-mesh can each move a small value by a large part of itself. An Ehrlich–Schwoebel barrier is the descent's saddle less that of the terrace's hop. Against 5 measured barriers along steps, r²SCAN+rVV10's median error is 35% (0.27 eV), and against 10 measured Ehrlich–Schwoebel barriers it is 0.15 eV (120% of their mean size), with 0.68 eV the worst. PBEsol's are 39% and 136%, and RPBE's 30% and 98%. Always guessing the median measured value would err by 18% and 0.05 eV (44%), so both miss our marks. It was noticed afterwards that one measured descent probably counts from a trap at the step's brink. Counted so, r²SCAN+rVV10's median error falls to 0.10 eV (85%), which still misses. Real steps have kinks, at which descent can be easier."], "members": [{"member": "Al", "note": "Its own record lists a doubt.", "PBEsol": 0.158, "r²SCAN+rVV10": 0.024, "RPBE": 0.049}, {"member": "Ti", "note": "Its own record lists a doubt.", "PBEsol": 0.305, "r²SCAN+rVV10": 0.446, "RPBE": 0.333}, {"member": "Mn", "note": "Its own record lists a doubt.", "PBEsol": 0.116, "r²SCAN+rVV10": 0.602, "RPBE": 0.437}, {"member": "Fe", "note": "Its own record lists a doubt.", "PBEsol": -0.072, "RPBE": 0.154}, {"member": "Co", "note": "Its own record lists a doubt.", "PBEsol": 0.03, "r²SCAN+rVV10": 0.283, "RPBE": 0.225}, {"member": "Ni", "note": "Its own record lists a doubt.", "PBEsol": 0.383, "r²SCAN+rVV10": 0.327, "RPBE": 0.514}, {"member": "Cu", "note": "Its own record lists a doubt.", "PBEsol": 0.794, "r²SCAN+rVV10": 0.784, "RPBE": 0.869}, {"member": "Zn", "note": "Its own record lists a doubt.", "PBEsol": 0.787, "r²SCAN+rVV10": 0.718, "RPBE": 0.828}, {"member": "Zr", "note": "Its own record lists a doubt.", "PBEsol": 0.321, "r²SCAN+rVV10": 0.362, "RPBE": 0.282}, {"member": "Nb", "note": "Its own record lists a doubt.", "PBEsol": -0.182, "r²SCAN+rVV10": -0.057, "RPBE": -0.151}, {"member": "Mo", "note": "Its own record lists a doubt.", "PBEsol": -0.402, "r²SCAN+rVV10": -0.428, "RPBE": -0.305}, {"member": "Ru", "note": "Its own record lists a doubt.", "PBEsol": 0.018, "r²SCAN+rVV10": 0.064, "RPBE": 0.179}, {"member": "Rh", "note": "Its own record lists a doubt.", "PBEsol": 0.288, "r²SCAN+rVV10": 0.31, "RPBE": 0.455}, {"member": "Pd", "note": "Its own record lists a doubt.", "PBEsol": 0.666, "r²SCAN+rVV10": 0.71, "RPBE": 0.78}, {"member": "In", "note": "Its own record lists a doubt.", "PBEsol": 0.603, "r²SCAN+rVV10": 0.488, "RPBE": 0.679}, {"member": "Sn", "note": "Its own record lists a doubt.", "PBEsol": 0.385, "r²SCAN+rVV10": 0.229, "RPBE": 0.392}, {"member": "Sb", "note": "Its own record lists a doubt.", "PBEsol": 0.575, "r²SCAN+rVV10": 0.468, "RPBE": 0.544}, {"member": "Hf", "note": "Its own record lists a doubt.", "PBEsol": 0.219, "r²SCAN+rVV10": 0.18, "RPBE": 0.176}, {"member": "W", "note": "Its own record lists a doubt.", "PBEsol": -0.583, "r²SCAN+rVV10": -0.662, "RPBE": -0.496}, {"member": "Ir", "note": "Its own record lists a doubt.", "PBEsol": 0.0, "r²SCAN+rVV10": 0.018, "RPBE": 0.181}, {"member": "Pt", "note": "Its own record lists a doubt.", "PBEsol": 0.316, "r²SCAN+rVV10": 0.344, "RPBE": 0.489}, {"member": "Au", "note": "Its own record lists a doubt.", "PBEsol": 0.686, "r²SCAN+rVV10": 0.706, "RPBE": 0.81}, {"member": "Bi", "note": "Its own record lists a doubt.", "PBEsol": 0.734, "r²SCAN+rVV10": 0.67, "RPBE": 0.692}], "agreement": {"margin": 0.02, "all methods": {"on_each_member's_sign": {"agree": 20, "disagree": 1, "too_close_to_tell": 2}, "on_each_pair's_order": {"agree": 211, "disagree": 27, "too_close_to_tell": 15}}, "RPBE against PBEsol": {"on_each_member's_sign": {"agree": 20, "disagree": 1, "too_close_to_tell": 2}, "on_each_pair's_order": {"agree": 224, "disagree": 15, "too_close_to_tell": 14}, "mean_difference": 0.0857, "mean_absolute_difference_as_percent_of_the_mean_size": 29.0, "mean_absolute_difference_in_changes_between_members_as_percent_of_their_mean_size": 27.9}, "r²SCAN+rVV10 against PBEsol": {"on_each_member's_sign": {"agree": 20, "disagree": 0, "too_close_to_tell": 2}, "on_each_pair's_order": {"agree": 194, "disagree": 22, "too_close_to_tell": 15}, "mean_difference": 0.0168, "mean_absolute_difference_as_percent_of_the_mean_size": 24.3, "mean_absolute_difference_in_changes_between_members_as_percent_of_their_mean_size": 34.0}}}]}